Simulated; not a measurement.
{"formula": "KCaHoBr6", "space_group": "P-31c", "property": "relaxed structure and formation energy", "method": {"name": "r²SCAN+rVV10", "program": "our DFT code"}, "notes": ["A learned potential took the relaxation's first steps, and DFT finished it. No distortion of lower symmetry was looked for, except any that an order of spins or orbitals brings, so the crystal may be unstable against one.", "The hull is built from a list of measured and predicted phases of these elements, in the same method. Most of those were relaxed by a learned potential and then loosely by DFT, which in a few left the potential's cell as it was.", "Our list of phases has no other structure of this formula, so none was compared.", "Ho is calculated as trivalent, with its 4f electrons held in the core, so their moment and levels are left out. Its PAW file is pslibrary's, regenerated with an added f projector that was set by agreement with VASP.", "Holding 4f in the core leaves false steps in formation energy from one lanthanide to the next. The energy above the hull mostly cancels these steps. A frozen 4f shell overstates the lanthanides' contraction. In our r²SCAN tests against measured cells, insulators' volumes were typically 2% too large with Pr or Nd and 1 to 2% too small with Dy to Tm, against 0.5% too large with Y, La or Lu.", "The gap in r²SCAN+rVV10 is usually too narrow, but the 4f levels that are left out, above all Pr's and Tb's, can really lie inside a wide gap, and make the real one narrower still."], "values": {"formation_energy_eV_per_atom": -2.166, "energy_above_hull_meV_per_atom": 9, "band_gap_eV": 5.04, "gap_is_direct": false, "least_direct_gap_eV": 5.07, "density_g_per_cm3": 3.8, "volume_Å3_per_atom": 35.1, "magnetic_order_without_4f_moments": "none", "dimensions_of_bonding": 3, "is_polar": false, "nearest_neighbours_Å": {"Ho–Br": 2.78, "Ca–Br": 2.88, "K–Br": 3.23}, "neighbours": {"K": "6 Br at 3.23 Å [KBr₆ octahedron]", "Ca": "6 Br at 2.88 Å [CaBr₆ octahedron, angles 82 to 96°]", "Ho": "6 Br at 2.78 Å [HoBr₆ octahedron, angles 85 to 96°]", "Br": "1 Ho at 2.78 Å, 1 Ca at 2.88 Å and 1 K at 3.23 Å"}, "lowest_mixture_of_other_formulas": [{"formula": "K2HoBr5", "space_group": "Pnma", "share_of_atoms": 0.444, "formation_energy_eV_per_atom": -2.105, "structure_is_by_analogy": true}, {"formula": "CaBr2", "space_group": "R-3m", "share_of_atoms": 0.333, "formation_energy_eV_per_atom": -2.298, "structure_is_from": "Alexandria"}, {"formula": "HoBr3", "space_group": "C2/m", "share_of_atoms": 0.222, "formation_energy_eV_per_atom": -2.129, "structure_is_by_analogy": true}], "energy_above_that_mixture_meV_per_atom": 9}, "structure": {"cell": {"a": 7.321, "c": 13.61}, "sites": [["K", "2b", 0, 0, 0], ["Ca", "2c", "1/3", "2/3", 0.25], ["Ho", "2d", "2/3", "1/3", 0.25], ["Br", "12i", 0.0106, 0.373, 0.6316]], "relaxed_in": "r²SCAN+rVV10", "before_relaxation": {"source": "a calculated one from the Alexandria database", "space_group": "P-31c", "cell": {"a": 7.442, "c": 14.328}, "sites": [["K", "2b", 0, 0, 0], ["Ca", "2c", "1/3", "2/3", 0.25], ["Ho", "2d", "2/3", "1/3", 0.25], ["Br", "12i", 0.0115, 0.3752, 0.6369]]}}, "notes_on_the_results": {"notes": ["Through its 6 Br, Ca shares edges with 3 Ho. Through its 6 Br, Ho shares edges with 3 Ca. That count leaves out K.", "The formation energy is relative to bcc K, fcc Ca, hcp Ho (taken without spin, though weak 5d moments would lower that metal by about 20 meV per atom in r²SCAN with 4f frozen) and solid Br₂.", "The CaBr₂ in the mixture lies 7 meV per atom below a measured form, which is in space group Pnnm (COD 4031227).", "No moments survive from a start with parallel spins.", "The band gap is indirect, from a point near k = (0.22, 0, 0) to M. At their nearest, the two edges' k-points lie 0.28 Å⁻¹ apart. The least direct gap lies at M. Here k is in the reciprocal axes of the conventional cell."], "on_the_method": {"known_error": "On compounds with a large volume per atom in our tests, it missed measured formation enthalpies by 0.06 eV per atom and volumes by 1.7% on average. Its competing phases and elements may have used any of our builds. Put on one zero, their energies agreed within 0.13 meV per atom in nine of ten, but about one magnetic run in fifty ended in another state."}}, "run_times": {"relaxation_and_ground_state": ["The learned potential PET-OMat, first guess at the structure, which DFT may not use (18 atoms): 6 s on 4 vCPUs (AMD EPYC).", "Our DFT code, r²SCAN+rVV10 single point (18 atoms, 18 k-points, spin-polarised): 37 s on 4 vCPUs (Intel Xeon).", "Our DFT code, r²SCAN+rVV10 relaxation, 2 runs (18 atoms): 8 s (75 k-points, 2 steps) and 24 s (18 k-points, 7 steps) on 16 vCPUs (Intel Xeon).", "Our DFT code, r²SCAN+rVV10 single point with band energies, 2 runs (18 atoms, 32 k-points): 14 s (bands at 30 k-points) and 15 s (bands at 24 k-points) on 16 vCPUs (Intel Xeon).", "Together these used 19 vCPU-minutes."]}}